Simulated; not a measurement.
{"formula": "Sc3O3N", "space_group": "P2_1/m", "property": "electric field gradients and quadrupole couplings", "method": {"name": "r²SCAN", "program": "dft", "known_error": "In our tests on 74 crystals, 83 quadrupole couplings of various elements lay typically 10% from the measured ones, and within 25% four times in five, though small ones can be far off."}, "notes": ["The gradients are for atoms at rest. Vzz is the tensor's principal value of largest size. A coupling is the size of eQVzz/h, for the isotope's tabulated quadrupole moment Q (Stone, IAEA, INDC(NDS)-0833, 2021). A site's number counts its element's sites in the structure's order.", "The remaining notes are on the crystal's structure and ground state.", "The gap in r²SCAN is typically 20 to 30% too narrow, by our tests."], "caution": "Some of these results are doubtful; see the notes after them.", "values": {"sites": {"Sc1": {"Vzz_1e21_V_per_m2": 1.55, "asymmetry": 0.08, "Vzz_axis": "at 76° to its shortest bond (to O)", "isotope": "45Sc", "quadrupole_coupling_size_MHz": 8.25, "highest_NQR_line_MHz": 1.77}, "Sc2": {"Vzz_1e21_V_per_m2": -4.37, "asymmetry": 0.98, "isotope": "45Sc", "quadrupole_coupling_size_MHz": 23.2, "highest_NQR_line_MHz": 4.47}, "Sc3": {"Vzz_1e21_V_per_m2": 1.7, "asymmetry": 0.14, "Vzz_axis": "at 70° to its shortest bond (to O)", "isotope": "45Sc", "quadrupole_coupling_size_MHz": 9.07, "highest_NQR_line_MHz": 1.94}, "O1": {"Vzz_1e21_V_per_m2": 1.66, "asymmetry": 0.82, "isotope": "17O", "quadrupole_coupling_size_MHz": 1.03, "highest_NQR_line_MHz": 0.281}, "O2": {"Vzz_1e21_V_per_m2": -1.93, "asymmetry": 0.97, "isotope": "17O", "quadrupole_coupling_size_MHz": 1.2, "highest_NQR_line_MHz": 0.318}, "O3": {"Vzz_1e21_V_per_m2": 1.66, "asymmetry": 0.62, "isotope": "17O", "quadrupole_coupling_size_MHz": 1.03, "highest_NQR_line_MHz": 0.29}, "N": {"Vzz_1e21_V_per_m2": 1.47, "asymmetry": 0.45, "isotope": "14N", "quadrupole_coupling_size_MHz": 0.728, "highest_NQR_line_MHz": 0.628}}}, "structure": {"cell": {"a": 5.951, "b": 3.143, "c": 8.728, "beta": 100.1}, "sites": [["Sc", "2e", 0.0867, 0.25, 0.359], ["Sc", "2e", 0.233, 0.25, 0.9433], ["Sc", "2e", 0.5894, 0.25, 0.3512], ["O", "2e", 0.015, 0.25, 0.1216], ["O", "2e", 0.5485, 0.25, 0.1191], ["O", "2e", 0.6524, 0.25, 0.6152], ["N", "2e", 0.1589, 0.25, 0.6298]], "relaxed_in": "r²SCAN", "starting_structure": "a calculated one from the Alexandria database"}, "ground_state": {"method": "r²SCAN", "program": "dft", "energy_above_hull_meV_per_atom": 89, "magnetic_order": "none"}, "notes_on_the_results": {"notes": ["Where the asymmetry is near 1, Vzz's sign and axis say little."]}, "run_times": {"this_property": ["r²SCAN single point with electric field gradients (14 atoms, 240 k-points): 16 s on 4 vCPUs (AMD EPYC)."]}}